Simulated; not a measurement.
{"formula": "CsRb2NpO5", "space_group": "Immm", "property": "refractive index and optical absorption", "method": {"name": "r²SCAN by independent particles, moved to HSE06's gap, without excitons, local fields, phonons or spin–orbit coupling", "program": "dft", "known_error": "In our tests on 54 crystals with direct gaps over 1.2 eV, it missed the refractive index measured below the gap by 3% on average, while Abbe numbers were about a quarter too high, and absorption near the edge was often only half the measured."}, "notes": ["The onsets share the error of HSE06's gap. In our three tests on gaps that end in an empty f level, HSE06 without spin–orbit coupling lay 0 to 1.1 eV above the measured optical gap.", "Coordinates of k are in the reciprocal axes of the conventional cell.", "The remaining notes are on the crystal's structure and ground state.", "Where empty 5f levels set the gap, that in r²SCAN can be far narrower than a hybrid functional's, and we haven't tested it against measurement.", "With spin–orbit coupling a gap in r²SCAN is usually too narrow, so it needn't be nearer the real one than the gap without."], "caution": "Some of these results are doubtful; see the notes after them.", "values": {"refractive_index_at_long_wavelengths": 1.85, "electronic_permittivity": 3.43, "refractive_index_at_589_nm": 1.91, "refractive_index_at_589_nm_by_polarisation": {"along a": 1.9, "along b": 1.9, "along c": 1.91}, "birefringence_at_long_wavelengths": 0.031, "birefringence_at_589_nm": 0.015, "abbe_number": 21, "onset_of_direct_absorption_at_1_per_μm_eV": 4.08, "onset_above_band_gap_eV": 0.99, "onset_of_direct_absorption_at_10_per_μm_eV": 4.11, "direct_absorption_at_589_nm_per_μm": 0, "efficiency_of_an_ideal_solar_cell_0.5_μm_thick_by_direct_absorption_percent": 0.6}, "structure": {"cell": {"a": 4.378, "b": 6.641, "c": 12.747}, "sites": [["Cs", "2a", 0, 0, 0], ["Rb", "4j", 0.5, 0, 0.2723], ["Np", "2c", 0.5, 0.5, 0], ["O", "2d", 0.5, 0, 0.5], ["O", "8l", 0, 0.2049, 0.3907]], "relaxed_in": "r²SCAN", "starting_structure": "a calculated one from the Alexandria database"}, "ground_state": {"method": "r²SCAN", "program": "dft", "energy_above_hull_meV_per_atom": 0, "magnetic_order": "none"}, "notes_on_the_results": {"notes": ["Every transition is moved up by 1.78 eV, which makes the least direct gap 3.13 eV, as in HSE06. The band gap in HSE06 is 3.09 eV, and without phonons nothing is absorbed between the two.", "The transition across r²SCAN's least direct gap, at the zone-boundary point k = (0, 0, 1), is forbidden or nearly so: its Kane energy 2|p|²/m is under 0.01 eV. No transition at that point up to 3.0 eV higher has a mean Kane energy of 1 eV.", "Direct absorption that is under 1 per μm, but can still matter in a thick piece, begins at the least direct gap of 3.13 eV.", "Some polarisation reaches 1 per μm at 3.35 eV, but from 3.45 to 4.06 eV none does, and only at 4.20 eV do they all. By axis, it is first reached at 4.07 eV along a, 3.35 eV along b and 4.15 eV along c. In between, the strongest absorption falls back to 0.05 per μm, at 3.69 eV.", "Up to 10 eV, the mean ε₂, smoothed by 0.1 eV, has 6 peaks, of which the lowest in energy and the most prominent are 3.6 at 4.2 eV, 2.9 at 6.1 eV, 5.2 at 8.2 eV and 5.2 at 9.5 eV.", "Sunlight (AM1.5G) offers 1.4 mA/cm² above the band gap of 3.09 eV, of which a film 500 nm thick on a mirror, with no reflection at its front, absorbs 0.3. With only the radiative loss of a perfect absorber with that gap, a film's efficiency would be 0.6%. That is as uncertain as the absorption near the edge.", "The shift exceeds the gap that it corrects, so the strength of the absorption near the edge is uncertain. With an empty 5f shell, the real absorption can begin far under HSE06's gap. UO₃'s begins about 1 eV under it (Wei et al., Chem. Sci. 16, 6744, 2025), and uranyl salts absorb from 2.5 eV (Skrodzki et al., Sci. Rep. 8, 11629, 2018), though our HSE06 gives UO₂F₂ a gap of 5.0 eV. If p, d or f levels of Np form a band edge, spin–orbit coupling mixes them, which can brighten a weak or forbidden transition, though not one that parity forbids, and can shrink the spread between polarisations. r²SCAN misplaces the f levels of Np, so the transitions from or to them are unreliable.", "Spin–orbit coupling, which is left out, narrows the least direct gap by 0.43 eV, and may move the onsets by as much. The Abbe number would be lower, with the edge so near to blue light. A solar cell's efficiency could be far from this one.", "A weaker band lies below the main absorption, and the onset at 1 per μm may be either's."]}, "run_times": {"this_property": ["HSE06 single point (9 atoms, 96 k-points): 73 s on 16 vCPUs (Intel Xeon).", "r²SCAN single point with independent-particle optics, 2 runs (9 atoms, 120 k-points): 24 s (1 k-point for the optics, 26 empty bands) and 6.3 min (48 empty bands, k·p interpolation between the k-points) on 4 vCPUs (Intel Xeon).", "Together these used 46 vCPU-minutes."]}}